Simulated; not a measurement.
{"formula": "MnPS3", "space_group": "R-3", "property": "band gap", "method": {"name": "HSE06, without phonons or spin–orbit coupling", "program": "dft", "known_error": "In our tests on eight chalcogenides of divalent manganese, HSE06 missed the measured gap by 0.3 eV on average, and was about 1 eV too narrow in the one oxide."}, "notes": ["HSE06's band edges were sought on its k-mesh, at points where the ground state's bands lie at or near their edges, and where its own levels pointed to a narrower gap. So a place that symmetry doesn't fix is usually taken from those bands, and is only rough.", "Excitations within a partly filled d shell can absorb light far below this gap.", "Coordinates of k are in the reciprocal axes of the conventional cell.", "The remaining notes are on the crystal's structure and ground state.", "r²SCAN+rVV10 can choose the wrong magnetic order, or give one to a crystal that really has none."], "structure": {"cell": {"a": 6.033, "c": 19.332}, "sites": [["Mn", "6c", 0, 0, 0.1672], ["P", "6c", 0, 0, 0.4431], ["S", "18f", 0.0016, 0.3264, 0.5836]], "relaxed_in": "r²SCAN+rVV10", "starting_structure": "a calculated one from the Alexandria database"}, "values": {"band_gap_eV": 3.07, "gap_type": "direct", "valence_top_at": "near k = (0.65, −0.33, 0.42)", "conduction_bottom_at": "near k = (0.65, −0.33, 0.42)", "least_direct_gap_eV": 3.07}, "measured": ["Measured on MnPS3 (C2/m): band gap 3.0 eV.", "Measured on MnPS3 (layered MPS3 structure, C2/m): band gap 2.94 eV (5 K, optical).", "Measured on MnPS3 (C2/m): optical gap 2.94 eV (with localised transitions between d levels at lower energies, at 5 K).", "Measured on MnPS3 (monoclinic, C2/m): optical gap 3.0 eV."], "ground_state": {"method": "r²SCAN+rVV10", "program": "dft", "energy_above_hull_meV_per_atom": 0, "band_gap_eV": 1.99, "magnetic_order": "antiferromagnetic"}, "notes_on_the_results": {"notes": ["The conduction bands are as low at a point near k = (0.33, 0.33, 0.1), to within 0.01 eV."]}, "run_times": {"this_property": ["HSE06 single point with band energies (10 atoms, 50 k-points, bands at 3 k-points, spin-polarised): 1.7 min on 16 vCPUs (Intel Xeon)."]}}